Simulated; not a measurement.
{"formula": "YScPd14", "space_group": "P4/mmm", "property": "plasma frequency and Fermi velocity", "method": {"name": "r²SCAN", "program": "The DFT code and BoltzTraP2 26.3.1", "known_error": "In our tests on 28 metals, its plasma frequencies missed the measured ones by 13% in the median and were mostly too high, most of all in the magnets Fe and FeSn, at 1.7 and 2.6 times the measured."}, "notes": ["The sums over the Fermi surface are at 300 K, without spin–orbit coupling. The plasma frequency is Drude's, unscreened. All electrons are taken to have one mean free path λ, which isn't calculated. Correlations that make electrons heavier are left out."], "caution": "Some of these results are doubtful; see the notes after them.", "structure": {"cell": {"a": 5.621, "c": 7.948}, "sites": [["Y", "1a", 0, 0, 0], ["Sc", "1c", 0.5, 0.5, 0], ["Pd", "1b", 0, 0, 0.5], ["Pd", "1d", 0.5, 0.5, 0.5], ["Pd", "2e", 0, 0.5, 0.5], ["Pd", "2f", 0, 0.5, 0], ["Pd", "8r", 0.253, 0.253, 0.2545]], "relaxed_in": "r²SCAN", "starting_structure": "a calculated one from the Alexandria database"}, "values": {"plasma_frequency_eV": 3.85, "rms_fermi_velocity_1e5_m_per_s": 3.33, "resistivity_times_mean_free_path_1e-16_ohm_m2": 13.2, "lowest_plasma_frequency_eV": 3.28, "highest_plasma_frequency_eV": 4.11, "resistivity_times_mean_free_path_along_best_axis_1e-16_ohm_m2": 12.1, "resistivity_times_mean_free_path_along_worst_axis_1e-16_ohm_m2": 16.2}, "ground_state": {"method": "r²SCAN", "program": "dft", "energy_above_hull_meV_per_atom": 28, "magnetic_order": "none"}, "notes_on_the_results": {"notes": ["The plasma frequency is 4.11 eV in the ab plane and 3.28 along c, with a root mean square of 3.85. On their own k-mesh, these sums have 0.80 states per eV and atom at the Fermi level.", "The resistivity times λ is 12.1 × 10⁻¹⁶ Ω m² in the ab plane and 16.2 along c, with a harmonic mean of 13.2.", "A check of the slopes at some points suggests that the interpolation makes the plasma frequency about 4% too low."]}, "run_times": {"this_property": ["r²SCAN single point with band energies, 38 runs (16 atoms, 245 k-points): from 7 s (bands at 40 k-points) to 75 s (bands at 550 k-points) on 16 vCPUs, summing to 23 min.", "BoltzTraP2, band interpolation and Boltzmann transport, 5 runs (16 atoms): from 7 s (15 bands, 40 irreducible k-points) to 28 s (16 bands, 1,326 irreducible k-points) on 4 vCPUs (AMD EPYC), summing to 68 s.", "BoltzTraP2, band interpolation and Boltzmann transport, 2 runs (16 atoms, 16 bands): 74 s (3,600 irreducible k-points) and 8.8 min (9,900 irreducible k-points) on 32 vCPUs (Intel Xeon).", "Together these used 12 vCPU-hours."]}}